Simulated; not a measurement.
{"formula": "VOF2", "space_group": "P1", "property": "effective masses", "method": {"name": "r²SCAN+U without spin–orbit coupling or phonons, as the bare bands' conductivity masses, averaged over each edge's carriers at 300 K", "program": "The DFT code and BoltzTraP2 26.3.1"}, "notes": ["A carrier's mass is the harmonic mean over directions.", "The distance to the next band is the least at one k-point, among the states within 0.1 eV of the edge.", "A density-of-states mass is that of one band with both spins which would hold as many carriers.", "The moments are held in their order, which a real crystal may have lost at 300 K. Another order, even of nearly the same energy, can halve or double a heavy mass.", "Values are capped at 50 mₑ. A heavier mass is only rough, and the interpolation's noise can make it far too light.", "These masses can depend strongly on the U, and with the same U two codes differed by a quarter in one of our tests. Real carriers in such a crystal may hop as small polarons, which are left out.", "Coordinates of k are in the reciprocal axes of the conventional cell.", "The remaining notes are on the crystal's structure and ground state.", "In our tests on five chlorides and bromides, the gap in r²SCAN with a U was up to 1.5 eV too narrow. We have tested no fluoride, whose gap may be several eV too narrow.", "r²SCAN+U can choose the wrong magnetic order, or give one to a crystal that really has none.", "A U can give moments to a compound with one d electron that really has none, as it does the metal SrVO₃, and VO₂, whose ions really pair."], "caution": "Some of these results are doubtful; see the notes after them.", "values": {"electron_mass_mₑ": 16, "electron_masses_by_direction_mₑ": {"at 8° from a": 7.3, "at 17° from [1−11]": 23, "at 36° from the normal to the ac plane": "over 50"}, "electron_density_of_states_mass_mₑ": 11, "effective_density_of_conduction_states_at_300_K_per_cm3": 9.1e+20, "conduction_bottom_at": "near k = (0.15, 0.45, 0.05)", "distance_to_the_next_conduction_band_of_its_spin_eV": 0.26, "distance_to_the_conduction_bottom_of_the_other_spin_eV": 0.39, "hole_mass_mₑ": 10, "hole_masses_by_direction_mₑ": {"along [1−10]": 3.6, "along [110]": "over 50", "along c": "over 50"}, "hole_density_of_states_mass_mₑ": 7.7, "effective_density_of_valence_states_at_300_K_per_cm3": 5.4e+20, "valence_top_at": "zone-boundary point k = (0, 0.5, 0.5)", "distance_to_the_next_valence_band_of_its_spin_eV": 0.04, "distance_to_the_valence_top_of_the_other_spin_eV": 0.13}, "structure": {"cell": {"a": 5.104, "b": 5.108, "c": 13.165, "alpha": 89.69, "beta": 90.08, "gamma": 60.35}, "sites": [["V", "1a", 0, 0, 0], ["V", "1a", 0.0109, 0.9877, 0.4968], ["V", "1a", 0.3495, 0.3177, 0.8323], ["V", "1a", 0.3905, 0.3148, 0.3308], ["V", "1a", 0.6599, 0.6745, 0.6651], ["V", "1a", 0.6929, 0.6449, 0.1662], ["O", "1a", 0.2735, 0.1088, 0.9049], ["O", "1a", 0.4526, 0.5998, 0.7386], ["O", "1a", 0.6053, 0.4337, 0.2363], ["O", "1a", 0.6828, 0.0971, 0.4019], ["O", "1a", 0.7948, 0.9225, 0.0744], ["O", "1a", 0.9398, 0.78, 0.5713], ["F", "1a", 0.0252, 0.6051, 0.2444], ["F", "1a", 0.0438, 0.4088, 0.7301], ["F", "1a", 0.0839, 0.6987, 0.8978], ["F", "1a", 0.0962, 0.2673, 0.4041], ["F", "1a", 0.2866, 0.6814, 0.4054], ["F", "1a", 0.3538, 0.9582, 0.5727], ["F", "1a", 0.3864, 0.7363, 0.0626], ["F", "1a", 0.4192, 0.0178, 0.234], ["F", "1a", 0.6338, 0.0113, 0.742], ["F", "1a", 0.6872, 0.2877, 0.9105], ["F", "1a", 0.7537, 0.3688, 0.5643], ["F", "1a", 0.9773, 0.3338, 0.0768]], "relaxed_in": "r²SCAN+U (U = 1 eV on V)", "starting_structure": "a calculated one from the Materials Project"}, "ground_state": {"method": "r²SCAN+U", "program": "dft", "energy_above_hull_meV_per_atom": 20, "magnetic_order": "ferrimagnetic"}, "notes_on_the_results": {"notes": ["The conduction band comes within 0.02 eV of its bottom at a point near k = (0.13, −0.38, 0.4) too.", "Electrons, whose edge lies at a point near k = (0.15, 0.45, 0.05): 7.26 mₑ at 8° from a, 23.4 at 17° from [1−11] and 480 at 36° from the normal to the ac plane, with a harmonic mean of 16.4. Their band comes within 0.02 eV of that edge at a point near k = (0.13, −0.38, 0.4), where the gap counts as direct. Their density-of-states mass, that of one band with both spins which would hold as many carriers as all their valleys do, is 10.9 mₑ. At the edge's own wavevector, the next band of its spin lies 0.36 eV higher. Among the states within 0.1 eV of the edge, that vertical distance falls to about 0.26 eV. The other spin's edge lies about 0.39 eV higher.", "The valence band comes within 0.02 eV of its top at a point near k = (0.13, −0.38, 0.4) too.", "Holes, whose edge lies at the zone-boundary point k = (0, 0.5, 0.5): 3.57 mₑ along [1−10], 98 along [110] and 2800 along c, with a harmonic mean of 10.3. Their band comes within 0.02 eV of that edge at a point near k = (0.13, −0.38, 0.4), where the gap counts as direct. Their density-of-states mass, that of one band with both spins which would hold as many carriers as all their valleys do, is 7.72 mₑ. At the edge's own wavevector, the next band of its spin lies 0.09 eV lower. Among the states within 0.1 eV of the edge, that vertical distance falls to about 0.04 eV. The other spin's edge lies about 0.13 eV lower.", "The gap of these bands, 1.57 eV, is well under HSE06's, 3.06, but HSE06 can overstate the gaps of such compounds, so either may be the nearer.", "The remaining notes are on the crystal's structure and ground state.", "The crystal lies 20 meV per atom above another structure of this formula, one from our own calculations in space group Cc."], "on_the_method": {"known_error": "We have no test on magnets or on bands as narrow as its electrons' and holes', whose masses depend strongly on the functional and the U, and whose real carriers often hop as small polarons."}}, "run_times": {"this_property": ["r²SCAN+U single point with band energies, 5 runs (24 atoms, 160 k-points, spin-polarised): from 54 s (bands at 1 k-point) to 4.1 min (bands at 300 k-points) on 16 vCPUs (Intel Xeon), summing to 14 min.", "BoltzTraP2, band interpolation and Boltzmann transport (24 atoms, 11 bands, 362 irreducible k-points): 7 s on 4 vCPUs (AMD EPYC).", "Together these used 3.8 vCPU-hours."]}}